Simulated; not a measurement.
{"property": "binding energies and charge levels of a defect pair", "host": "wurtzite GaN", "formula": "GaN", "space_group": "P6_3mc", "defect": "Al on a site of Ga next to Ca on a site of Ga", "symbol": "Al_Ga–Ca_Ga", "method": "The defects' values and the gaps are calculated by DFT, and not measured. The main ones are the hybrid HSE06's, with r²SCAN's beside them where those were obtained. The program is the DFT code, a plane-wave PAW code, at 420 eV, with one mean-value k-point in each supercell. In every functional the cell is held at r²SCAN's lattice, and the host's sites and the distances between them are r²SCAN's. At each charge r²SCAN relaxed many starts in the small cell (sites, bonds made or broken, spins and random moves), and the best of those in the main cell. HSE06 then relaxed the best few at the charges that might be stable, with further starts where a carrier might settle on one atom. Charged cells have Kumagai and Oba's correction (Phys. Rev. B 89, 195205), by our own code, with the static permittivity. Band edges are the perfect crystal's in the same functional, a hybrid's from a coarse mesh plus r²SCAN's change to a fine one, and they aren't shifted to the measured gap. As a check of the size, r²SCAN's lowest structures were relaxed again in the large cell. There is no spin–orbit coupling, dispersion term or vibrational energy. Each run's spin is collinear and fixed. Open shells with no net spin were tried only on dangling bonds in a covalent crystal, or where some moments had turned over by themselves. Holes on separate anions were mostly tried only with parallel spins, so their net spin is undecided.", "known_error": "Against 60 measured levels of pairs, most of them in Si and none a deep one in an oxide, this method's HSE06 missed by 0.09 eV on average and by at most 0.42, so close levels or spins may be in the wrong order, and 14 of the 60 came out metastable or at or beyond a band's edge. Against 18 measured binding energies HSE06 missed by 0.21 eV on average and by at most 0.74, nearly always binding too strongly. Other functionals' values weren't checked against measurements. Levels in wide-gap oxides and nitrides are probably less sure, since they move with the share of exact exchange. The large cell moved about 95% of r²SCAN's levels and bindings by 0.09 eV or less, though it tends to move a layered host's further. Searching 61 defects again, with three times the random moves, found a lower state in HSE06 for 5 of them, by 0.2 to 0.5 eV, and at 7 of 183 stable charges.", "definitions": "The two parts are nearest neighbours of their kinds of site, and an interstitial lies beside its partner or on an atom beside it. A binding energy is the separate parts' energy less the pair's, so it's positive where they attract. At a fixed charge the parts share it in the cheapest way that their counted states allow, which may leave a hole (h⁺) or an electron (e⁻) to the crystal. At a given Fermi level each has its own stable charge, and electrons come and go at that level. A neutral defect is the lowest of its neutral state and its charged ones with their carriers given to the crystal, at the band's edge or self-trapped. Each charge has the lowest sites, shape and spin that were found for it, so a level may join states on unlike sites. Levels are thermodynamic. Stable charges, structures and unlabelled values are HSE06's. A level at or just beyond an edge is of a localised state, and may lie inside the real gap, above all where HSE06's is too narrow. Another functional's values are for the same charges, from its own valence band, and may lie outside its own gap. They're left out where no such state was obtained in it, or its lowest isn't counted. A state isn't counted if a carrier has over 30% of its weight spread on the far half of the atoms, so shallow, hydrogen-like levels are missing, and such a donor or acceptor shows as charged across the gap. Nor is one in which the host breaks down at an extreme charge, by joining its anions with more holes than the parts bring or by further atoms leaving their sites, though most that have a milder charge's shape do count, as do most pairs with v_O at +2. Such states weren't searched in full. A state's energy is its cell's less the perfect cell's, with its electrons exchanged at the valence band's top and no reservoir for its atoms. Its nearest atoms are in Å from its middle. An atom's moment is the spin in its share of the cell, which can be a neighbour's dangling bond's. A small v is a vacancy.", "notes_with_values_in_HSE06_unless_they_name_another_method": [], "band_gap_eV": {"HSE06": 3.2, "r2SCAN": 2.35}, "binding_energies": {"at_fixed_charge": [{"reaction": "Al_Ga(0) + Ca_Ga(+1) → Al_Ga–Ca_Ga(+1)", "binding_eV": {"HSE06": 0.07}}, {"reaction": "Al_Ga(0) + Ca_Ga(0) → Al_Ga–Ca_Ga(0)", "binding_eV": {"HSE06": 0.05, "r2SCAN": 0.04, "r2SCAN_in_the_large_cell": 0.04}}, {"reaction": "Al_Ga(0) + Ca_Ga(-1) → Al_Ga–Ca_Ga(-1)", "binding_eV": {"HSE06": 0.05, "r2SCAN": 0.05, "r2SCAN_in_the_large_cell": 0.04}}], "by_fermi_level_in_HSE06": [{"fermi_level": "the valence band's top", "reaction": "Al_Ga(0) + Ca_Ga(+1) → Al_Ga–Ca_Ga(+1)", "binding_eV": {"HSE06": 0.07}}, {"fermi_level": "mid-gap", "reaction": "Al_Ga(0) + Ca_Ga(-1) → Al_Ga–Ca_Ga(-1)", "binding_eV": {"HSE06": 0.05}}, {"fermi_level": "the conduction band's bottom", "reaction": "Al_Ga(0) + Ca_Ga(-1) → Al_Ga–Ca_Ga(-1)", "binding_eV": {"HSE06": 0.05}}], "between_neutral_defects_in_HSE06": {"binding_eV": {"HSE06": 0.05}, "with_their_carriers_in_the_crystal": []}, "further_apart_in_r2SCAN": {"charge": -1, "about": "Some pairings beyond nearest neighbours, on the nearest pair's kinds of site, each relaxed once at its spin, with no search. A negative energy means that it's bound more strongly.", "pairings": [{"sites_apart_Å": 4.5, "energy_above_the_nearest_pair_eV": {"r2SCAN": 0.04}}, {"sites_apart_Å": 4.5, "energy_above_the_nearest_pair_eV": {"r2SCAN": 0.05}}]}}, "stable_charges_in_HSE06": [1, 0, -1], "charge_transition_levels": [{"transition": "(+1/0)", "above_valence_band_eV": {"HSE06": 0.05}, "below_conduction_band_in_HSE06_eV": 3.15}, {"transition": "(0/-1)", "above_valence_band_eV": {"HSE06": 0.48, "r2SCAN": 0.15, "r2SCAN_in_the_large_cell": 0.16}, "below_conduction_band_in_HSE06_eV": 2.72}], "parts_alone": {"Al_Ga": {"stable_charges_in_HSE06": [0], "charge_transition_levels": []}, "Ca_Ga": {"stable_charges_in_HSE06": [1, 0, -1], "charge_transition_levels": [{"transition": "(+1/0)", "above_valence_band_eV": {"HSE06": 0.03}, "below_conduction_band_in_HSE06_eV": 3.17}, {"transition": "(0/-1)", "above_valence_band_eV": {"HSE06": 0.49, "r2SCAN": 0.16, "r2SCAN_in_the_large_cell": 0.16}, "below_conduction_band_in_HSE06_eV": 2.71}]}}, "states": [{"method": "HSE06", "charge": 1, "stable_for_fermi_levels_eV": [0.0, 0.05], "net_spin_μB": 2, "structure": "One Al lies on a 4-fold site of Ga, with 4 N at 1.85 to 1.91 Å. One Ca lies on a 4-fold site of Ga, with 4 N at 2.19 to 2.27 Å. Those two atoms are 3.29 Å apart. Its largest moments, in μB, are 0.76 on N and 0.74 on N.", "energy_eV": {"HSE06": 5212.041}, "of_which_Kumagai_Oba_correction_eV": 0.131, "nearest_atoms": ["Al 0.80 1.44 0.07", "Ca -0.80 -1.44 -0.07", "N -0.75 0.69 -0.60", "N 0.83 3.22 -0.54", "N 0.80 1.38 1.98", "N 2.35 0.49 -0.54", "N -0.79 -1.39 2.16", "N -2.71 -2.48 -0.68", "N 1.12 -2.48 -0.68"]}, {"method": "HSE06", "charge": 0, "stable_for_fermi_levels_eV": [0.05, 0.48], "net_spin_μB": 1, "structure": "One Al lies on a 4-fold site of Ga, with 4 N at 1.84 to 1.91 Å. One Ca lies on a 4-fold site of Ga, with 4 N at 2.20 to 2.26 Å. Those two atoms are 3.30 Å apart. Its largest moments, in μB, are 0.75 on N.", "energy_eV": {"HSE06": 5212.092}, "of_which_Kumagai_Oba_correction_eV": 0, "nearest_atoms": ["Al 0.84 1.42 0.05", "Ca -0.84 -1.42 -0.05", "N -0.72 0.71 -0.63", "N 0.86 3.21 -0.56", "N 2.38 0.48 -0.56", "N 0.83 1.37 1.96", "N 1.03 -2.42 -0.65", "N -0.77 -1.39 2.19", "N -2.71 -2.50 -0.71"], "next_state_found": {"method": "HSE06", "higher_by_eV": {"HSE06": 0.05}, "net_spin_μB": 1, "structure": "One Al lies on a 4-fold site of Ga, with 4 N at 1.84 to 1.92 Å. One Ca lies on a 4-fold site of Ga, with 4 N at 2.20 to 2.29 Å. Those two atoms are 3.23 Å apart. Its largest moments, in μB, are 0.76 on N."}}, {"method": "HSE06", "charge": -1, "stable_for_fermi_levels_eV": [0.48, 3.2], "net_spin_μB": 0, "structure": "One Al lies on a 4-fold site of Ga, with 4 N at 1.83 to 1.92 Å. One Ca lies on a 4-fold site of Ga, with 4 N at 2.22 to 2.24 Å. Those two atoms are 3.23 Å apart.", "energy_eV": {"HSE06": 5212.574}, "of_which_Kumagai_Oba_correction_eV": 0.17, "nearest_atoms": ["Al -0.82 -1.39 0.02", "Ca 0.82 1.39 -0.02", "N -1.00 0.29 -0.67", "N -2.36 -2.32 -0.58", "N 0.78 -2.25 -0.58", "N -0.77 -1.37 1.94", "N 2.65 0.34 -0.68", "N 0.83 3.51 -0.69", "N 0.83 1.39 2.22"]}], "search": {"charges_tried": [-3, -2, -1, 0, 1, 2, 3], "r2SCAN_relaxations_in_the_small_cell": 287, "r2SCAN_relaxations_in_the_main_cell": 11, "HSE06_relaxations": 11}, "host_crystal": {"lattice": "relaxed in r²SCAN", "primitive_cell_Å": ["3.1830 0.0000 0.0000", "-1.5915 2.7566 0.0000", "0.0000 0.0000 5.1833"], "atoms_Å": ["Ga 0.0000 1.8377 0.0001", "Ga 1.5915 0.9189 2.5917", "N 0.0000 1.8377 1.9530", "N 1.5915 0.9189 4.5447"], "static_permittivity_in_r2SCAN_xx_yy_zz": [9.6, 9.6, 10.6], "supercells": {"small": {"atoms": 72, "nearest_image_Å": 9.9}, "main": {"atoms": 156, "nearest_image_Å": 12.6, "matrix": [[3, -1, 1], [-2, -3, 2], [1, -2, -2]], "k_point": [0.23, 0.27, 0.25]}, "large": {"atoms": 312, "nearest_image_Å": 16.4}}}, "run_times": ["search of many r²SCAN relaxations, four at a time, in the small cell, 10 runs (72 atoms): 447 to 1,104 s each on 16 vCPUs (AMD EPYC, Intel Xeon).", "r²SCAN relaxation, in the main cell, 16 runs: 49 to 347 s each on 8 vCPUs (AMD EPYC, Intel Xeon).", "HSE06 band edges, in the primitive cell (4 atoms): 11 s on 32 vCPUs (AMD EPYC).", "r²SCAN band edges, in the primitive cell, 2 runs (4 atoms): 6 to 9 s each on 32 vCPUs (AMD EPYC).", "HSE06 relaxation, in the main cell, 12 runs: 6 to 20 s each on one H100.", "r²SCAN relaxation, in the large cell: 58 s on 32 vCPUs (AMD EPYC).", "r²SCAN relaxation, in the large cell, 3 runs: 6 to 13 s each on one H100."]}